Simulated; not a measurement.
{"formula": "C10H24ClGaN2O2", "space_group": "P-1", "property": "refractive index and optical absorption", "method": {"name": "r²SCAN+rVV10 by independent particles, moved to HSE06's gap, without excitons, local fields, phonons or spin–orbit coupling", "program": "dft", "known_error": "In our tests on three crystals of molecules or rare-gas atoms the refractive index was 6 to 9% too high, partly because their relaxed cells are denser than the measured ones."}, "notes": ["The onsets rest on HSE06's gap, which is too narrow in such crystals, and leave out excitons, which lower a real edge and so take back much of that error, or reverse it. In our two tests, that gap lay 0.3 and 0.4 eV above the measured edge of absorption.", "The remaining notes are on the crystal's structure and ground state.", "In a crystal of molecules, the gap in r²SCAN+rVV10 was typically 35 to 45% narrower than by G₀W₀ in our tests."], "structure": {"cell": {"a": 7.64, "b": 7.854, "c": 11.77, "alpha": 99.13, "beta": 92.01, "gamma": 103.05}, "sites": [["N", "2i", 0.2151, 0.2237, 0.217], ["N", "2i", 0.2627, 0.1384, 0.7131], ["H", "2i", -0.0144, 0.7867, 0.9931], ["H", "2i", 0.0554, 0.4039, 0.2568], ["H", "2i", 0.1188, 0.5209, 0.9404], ["H", "2i", 0.1275, 0.621, 0.4513], ["H", "2i", 0.1461, 0.2033, 0.564], ["H", "2i", 0.181, 0.9475, 0.4848], ["H", "2i", 0.1998, 0.4531, 0.1455], ["H", "2i", 0.1895, 0.3717, 0.6878], ["H", "2i", 0.2305, 0.0876, 0.0482], ["H", "2i", 0.2416, 0.6297, 0.5868], ["H", "2i", 0.2461, 0.6343, 0.8401], ["H", "2i", 0.2601, 0.3625, 0.3869], ["H", "2i", 0.283, 0.7214, 0.9902], ["H", "2i", 0.3219, 0.3297, 0.8636], ["H", "2i", 0.3606, 0.7198, 0.4743], ["H", "2i", 0.3714, 0.3239, 0.6073], ["H", "2i", 0.3608, 0.9132, 0.713], ["H", "2i", 0.3977, 0.0753, 0.1526], ["H", "2i", 0.3947, 0.2079, 0.3512], ["H", "2i", 0.4116, 0.2762, 0.0977], ["H", "2i", 0.3973, 0.1335, 0.8703], ["H", "2i", 0.4454, 0.4129, 0.2989], ["H", "2i", 0.4581, 0.0457, 0.6112], ["H", "2i", 0.515, 0.2936, 0.7906], ["Ga", "2i", 0.0089, 0.9777, 0.7501], ["C", "2i", 0.0412, 0.7596, 0.9088], ["C", "2i", 0.1118, 0.3456, 0.1801], ["C", "2i", 0.1873, 0.8781, 0.5586], ["C", "2i", 0.1808, 0.6519, 0.921], ["C", "2i", 0.2328, 0.7016, 0.5152], ["C", "2i", 0.2408, 0.2666, 0.6382], ["C", "2i", 0.3195, 0.1617, 0.1228], ["C", "2i", 0.3364, 0.308, 0.3199], ["C", "2i", 0.3323, 0.993, 0.6495], ["C", "2i", 0.3825, 0.2297, 0.8157], ["O", "2i", 0.0187, 0.8481, 0.6059], ["O", "2i", 0.1229, 0.9218, 0.8754], ["Cl", "2i", 0.138, 0.8065, 0.2322]], "relaxed_in": "r²SCAN+rVV10", "starting_structure": "a measured one from the Crystallography Open Database"}, "values": {"refractive_index_at_long_wavelengths": 1.59, "electronic_permittivity": 2.53, "refractive_index_at_589_nm": 1.6, "refractive_index_at_589_nm_by_polarisation": {"at 36° from c": 1.59, "at 54° from b": 1.61, "at 37° from b": 1.62}, "birefringence_at_long_wavelengths": 0.03, "birefringence_at_589_nm": 0.033, "abbe_number": 62, "onset_of_direct_absorption_at_1_per_μm_eV": 6.58, "onset_above_band_gap_eV": 0.24, "onset_of_direct_absorption_at_10_per_μm_eV": 7.0, "direct_absorption_at_589_nm_per_μm": 0, "efficiency_of_an_ideal_solar_cell_0.5_μm_thick_by_direct_absorption_percent": 0.0}, "ground_state": {"method": "r²SCAN+rVV10", "program": "dft", "energy_above_hull_meV_per_atom": 130, "magnetic_order": "none"}, "notes_on_the_results": {"notes": ["Every transition is moved up by 1.15 eV, which makes the least direct gap 6.37 eV, as in HSE06. The band gap in HSE06 is 6.34 eV, and without phonons nothing is absorbed between the two.", "The transition across r²SCAN+rVV10's least direct gap, at Γ, is forbidden or nearly so: its Kane energy 2|p|²/m is under 0.01 eV. The first transition at that point whose mean Kane energy is 1 eV or more lies 2.11 eV higher.", "Some polarisation reaches 1 per μm at 6.53 eV, and at 6.78 eV all of them do, a spread of 0.25 eV. The first polarisation lies at 38° from b and the last at 38° from a, 70° apart.", "Up to 13 eV, the mean ε₂, smoothed by 0.1 eV, has peaks of 0.84 at 7.4 eV, 1.1 at 8.2 eV and 2.2 at 10.0 eV.", "The remaining notes are on the crystal's structure and ground state.", "Its volume ends 6% smaller than in the measured structure from which it began. The calculation leaves out thermal and zero-point expansion."]}, "run_times": {"this_property": ["HSE06 single point with band energies (80 atoms, 8 k-points, bands at 6 k-points): 26 s on 32 vCPUs (AMD EPYC).", "r²SCAN+rVV10 single point with independent-particle optics (80 atoms, 24 k-points, 282 bands, k·p interpolation between the k-points): 66 s on 16 vCPUs (AMD EPYC).", "r²SCAN+rVV10 single point with independent-particle optics (80 atoms, 24 k-points, 1 k-point for the optics, 123 empty bands): 46 s on 16 vCPUs (Intel Xeon).", "Together these used 44 vCPU-minutes."]}}